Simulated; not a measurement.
{"formula": "NbCoZn2", "space_group": "F-43m", "property": "orbital make-up of the electronic states", "method": {"name": "r²SCAN, with Löwdin's projections of the states", "program": "our DFT code", "known_error": "In our tests on 61 crystals, our DFT code and VASP agreed within 0.05 eV on a centre and 1 point on a share nine times in ten, but another choice of orbitals often changes a share by 10 to 60% of itself, and typically moves a centre by 0.1 eV, or by 0.3 for an early metal's d and 0.7 for a metal's p."}, "notes": ["Our DFT code projects the states on free atoms' orbitals, made orthogonal by Löwdin's method, and our own script averages over energy, so counts and shares are approximate.", "A shell's centre is the mean energy of the middle 80% of its filled states, over all its element's atoms, and its marks are the means around their 10% and 90% points. Its count includes its share of the bonds, so a formally empty shell has one too.", "In our tests against measurement (in arXiv:1505.05245 and arXiv:2007.11150), r²SCAN put the d states of Zn and Cd 1.6 to 3.2 eV too high.", "Energies are from the Fermi level, and states are counted down to −12 eV, or −17 for Nb 4d and Zn 3d. A shell may have gaps between its marks, so its centre is a mean and needn't be a level. Weight in a distant band can pull a mark far out, and the centre too.", "Densities of states are of both spins, and are converged to about 5%, except beside narrow peaks and in dips. Those at the Fermi level are averaged over about 0.1 eV, so beside a steep edge they take in its tail.", "The rest of the states lies in shells that aren't named, such as most elements' outer s, or in no orbital, as between the atoms. Most metals' empty p shells aren't projected on, so their neighbours' counts and shares take in part of that weight.", "The remaining notes are on the crystal's structure and ground state.", "r²SCAN puts the magnetic metals Cr, Fe and Co too low in energy beside many of their compounds, so one that has been made can seem unstable, most of all where that element is among its competing phases."], "caution": "The crystal's structure or ground state is in some doubt; see the notes after the results.", "values": {"filled_shells": {"Nb 4d": {"electrons_per_atom": 5.0, "centre_eV": -2.63, "lower_mark_eV": -6.2, "upper_mark_eV": -0.8}, "Co 3d": {"electrons_per_atom": 7.9, "centre_eV": -2.15, "lower_mark_eV": -3.7, "upper_mark_eV": -0.9}, "Zn 3d": {"electrons_per_atom": 9.9, "centre_eV": -7.75, "lower_mark_eV": -8.2, "upper_mark_eV": -7.1}}, "states_at_the_fermi_level_per_eV_per_atom": 0.095, "mean_states_per_eV_per_atom_in_ranges_from_the_fermi_level": {"−1.5 to 0 eV": 0.6, "−0.3 to 0 eV": 0.23, "0 to 0.3 eV": 0.16, "0 to 1.5 eV": 0.79}, "shares_at_the_fermi_level_percent": {"Co 3d": 58, "Nb 4d": 27, "Zn 3d": 1, "the rest": 14}, "states_at_the_fermi_level_per_eV_per_atom_of_its_element": {"Nb 4d": 0.1, "Co 3d": 0.22, "Zn 3d": 0.002}}, "structure": {"cell": {"a": 6.021}, "sites": [["Nb", "4a", 0, 0, 0], ["Co", "4c", 0.25, 0.25, 0.25], ["Zn", "4b", 0.5, 0.5, 0.5], ["Zn", "4d", 0.75, 0.75, 0.75]], "relaxed_in": "r²SCAN", "starting_structure": "a calculated one from the Open Quantum Materials Database"}, "ground_state": {"method": "r²SCAN", "program": "our DFT code", "energy_above_hull_meV_per_atom": 130, "magnetic_order": "antiferromagnetic"}, "notes_on_the_results": {"notes": ["Within 1.5 eV of the Fermi level the density of states, per eV and atom and averaged over about 0.1 eV, is highest (1.52) at +1.10 eV. Within 1.5 eV of the Fermi level it is lowest (0.081) at +0.05 eV.", "The remaining notes are on the crystal's structure and ground state.", "Only some starts reach its moments, and DFT often gives such a metal moments that the real one lacks, so this one's may not be real.", "In its magnetic order, a distortion strains the crystal by up to 0.3%, which is averaged out in the structure that is given."]}, "run_times": {"this_property": ["Our DFT code, r²SCAN single point with density of states (8 atoms, 10×10×10 k-mesh, 18×18×18 k-mesh for the density of states, spin-polarised): 60 s on 16 vCPUs (AMD EPYC)."]}}